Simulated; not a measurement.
{"series": "Knocking atoms off bare W(110), then modified (added F: 24 in the cell, or 28.3 per nm²), along the normal", "what_changes": "the kicked atoms", "about": "These values are gathered from the members' own records, and the series may have further members that aren't given here. A pair of members is compared in the methods that have both. The methods disagree on it if two put it in opposite orders, each by more than any stated margin, and it's otherwise too close to tell if one is within that margin. Signs are counted likewise. A percentage is null where the mean size is within the margin. Agreement between methods doesn't show that they're right.", "quantities": [{"quantity": "the frozen removal energy, in eV", "methods_and_checks": ["In VASP, on few k-points. The energy to take the kicked atoms far away with every atom frozen, theirs and the slab's, as single points on the r²SCAN structure. The slab and the free atoms are each neutral, and each the lowest that a few starting spins led to. The other methods start from r²SCAN's electronic states, and only rVV10 has long-range dispersion. Nothing relaxes, so it's more than a desorption energy. It can't be measured."], "members": [{"member": "F from atom 80, with 1 bond to W", "r²SCAN": 6.42, "r²SCAN+rVV10": 6.48, "PBEsol": 6.89, "RPBE": 6.19}, {"member": "WF from atom 39, with 11 bonds to F and W", "r²SCAN": 10.25, "r²SCAN+rVV10": 10.8, "PBEsol": 11.27, "RPBE": 8.68}, {"member": "WF₅ from atom 37, with 1 bond to F", "r²SCAN": 3.31, "r²SCAN+rVV10": 3.73, "PBEsol": 3.22, "RPBE": 2.42}], "agreement": {"margin": 0.1, "all methods": {"on_each_member's_sign": {"agree": 3, "disagree": 0}, "on_each_pair's_order": {"agree": 3, "disagree": 0}}, "r²SCAN+rVV10 against r²SCAN": {"on_each_member's_sign": {"agree": 3, "disagree": 0}, "on_each_pair's_order": {"agree": 3, "disagree": 0}, "mean_difference": 0.343, "mean_absolute_difference_as_percent_of_the_mean_size": 5.2, "mean_absolute_difference_in_changes_between_members_as_percent_of_their_mean_size": 7.1}, "PBEsol against r²SCAN": {"on_each_member's_sign": {"agree": 3, "disagree": 0}, "on_each_pair's_order": {"agree": 3, "disagree": 0}, "mean_difference": 0.467, "mean_absolute_difference_as_percent_of_the_mean_size": 7.9, "mean_absolute_difference_in_changes_between_members_as_percent_of_their_mean_size": 16.0}, "RPBE against r²SCAN": {"on_each_member's_sign": {"agree": 3, "disagree": 0}, "on_each_pair's_order": {"agree": 3, "disagree": 0}, "mean_difference": -0.897, "mean_absolute_difference_as_percent_of_the_mean_size": 13.5, "mean_absolute_difference_in_changes_between_members_as_percent_of_their_mean_size": 19.3}}}]}